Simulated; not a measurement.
{"formula": "Zr3MnAl3Ge2", "space_group": "P-62m", "property": "plasma frequency and Fermi velocity", "method": {"name": "r²SCAN", "program": "The DFT code and BoltzTraP2 26.3.1", "known_error": "In our tests on 28 metals, its plasma frequencies missed the measured ones by 13% in the median and were mostly too high, most of all in the magnets Fe and FeSn, at 1.7 and 2.6 times the measured."}, "notes": ["BoltzTraP2 interpolated the bands from 766 irreducible k-points. The sums over the Fermi surface are at 300 K, without spin–orbit coupling, averaged over magnetic domains. The plasma frequency is Drude's, unscreened. All electrons are taken to have one mean free path λ, which isn't calculated. Correlations that make electrons heavier are left out.", "These are the figures of the magnetic order that is given, and can change much with that order.", "The remaining notes are on the crystal's structure and ground state.", "r²SCAN can give a metal moments that are too large, or that the real one lacks, and can choose the wrong order."], "values": {"plasma_frequency_eV": 1.81, "rms_fermi_velocity_1e5_m_per_s": 2.36, "resistivity_times_mean_free_path_1e-16_ohm_m2": 38.9, "lowest_plasma_frequency_eV": 1.62, "highest_plasma_frequency_eV": 2.13, "resistivity_times_mean_free_path_along_best_axis_1e-16_ohm_m2": 27.4, "resistivity_times_mean_free_path_along_worst_axis_1e-16_ohm_m2": 49.3}, "structure": {"cell": {"a": 6.678, "c": 4}, "sites": [["Zr", "3f", 0.4012, 0, 0], ["Mn", "1a", 0, 0, 0], ["Al", "3g", 0.7681, 0, 0.5], ["Ge", "2d", "1/3", "2/3", 0.5]], "relaxed_in": "r²SCAN", "starting_structure": "a calculated one from the Alexandria database"}, "ground_state": {"method": "r²SCAN", "program": "dft", "energy_above_hull_meV_per_atom": 70, "magnetic_order": "antiferromagnetic"}, "notes_on_the_results": {"notes": ["The plasma frequency is 1.62 eV in the ab plane and 2.13 along c, with a root mean square of 1.81. On their own k-mesh, these sums have 0.39 states per eV and atom at the Fermi level.", "The resistivity times λ is 49.3 × 10⁻¹⁶ Ω m² in the ab plane and 27.4 along c, with a harmonic mean of 38.9."]}, "run_times": {"this_property": ["r²SCAN single point with band energies, 8 runs (18 atoms, 300 k-points, spin-polarised): from 34 s (bands at 48 k-points) to 2.7 min (bands at 383 k-points) on 16 vCPUs (AMD EPYC), summing to 15 min.", "BoltzTraP2, band interpolation and Boltzmann transport, 4 runs (18 atoms): from 3 s (12 bands, 48 irreducible k-points) to 7 s (14 bands, 766 irreducible k-points) on 4 vCPUs (AMD EPYC), summing to 18 s.", "Together these used 4.1 vCPU-hours."]}}